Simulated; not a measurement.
{"material": "amorphous SiO₂/largely crystalline HfO₂ with an oxide layer of 75% Na and 25% Tb", "family": "dipole layers between amorphous silica and largely crystalline hafnia", "design": {"dopant": "Na", "codopant": "Tb", "share": 25}, "added_cations_1e14_per_cm2": {"Na": 5.44, "Tb": 1.81}, "method": "Learned potentials made this structure. NEP89 quenched the two films, and PET-MAD relaxed them, and then, with every mass set to 25 u, melted the middle of the stack at 5000 K, held it at 3200 K for 4.5 ps, cooled it to 1400 K in 9 ps and then to 100 K, and relaxed it. r²SCAN in our DFT code at 500 eV (PAW, Γ point, dipole correction) then relaxed it for up to 12 steps, towards 0.12 eV/Å. Atoms tagged 0 stayed where the potentials put them, and those tagged 2 moved as one body. The undoped stacks' and crystalline oxides' values were calculated beforehand in our DFT code, with the same PAW files. A threshold shift is the vacuum step of a blank, which is the same stack with a layer of HfO₂, less this stack's. The learned potential is poor for open 4f shells, so it melted Y in place of Tb, and only the DFT relaxation tells the two apart. There Tb is trivalent, with its 4f electrons held in the core, so their levels are left out of the gap.", "check_against_measurements": "This method missed its check: for six elements, differences between mean shifts were 0.32 V off, where 0.25 was allowed and predicting no change gives 0.44. That supports a large change's direction, and not its size. The other quantities are unchecked. No measured shift was compared for Na. No measured shift was compared for Tb.", "limits": "There is no silicon channel, gate metal or fixed charge, and the layer was put at the interface by hand. The potentials have no explicit long-range electrostatics. PET-MAD's energies favour large dipoles more than r²SCAN's do, so it probably exaggerates differences between layers. The slab's free faces can set its gap. The melt's height is fixed by an assumed volume for each oxide, which the added thickness mostly repeats.", "note": "This is one small glass. Its step scatters from glass to glass by 0.6 to 1.2 V, depending on the layer, so only the mean of many is a prediction. A state's shares are as our DFT code divides it among the atoms, and another division would give other shares.", "caution": "Some of these results are doubtful; see the notes after them.", "zero_of_the_shifts": "The blank only adds HfO₂ to HfO₂, which should shift nothing, yet its vacuum step lies 0.26 ± 0.05 V from that of the stack with no layer, for an unknown cause. So the zero of these shifts is unsure by about that much, and those from the blank were mostly more negative than the measured ones.", "threshold_shift_of_all_cells_V": {"mean": -1.317, "standard_error": 0.083, "cells": 126, "mean_from_the_stack_with_no_layer": -1.059}, "r2SCAN": {"vacuum_step_hafnia_less_silica_eV": 0.63, "slab_gap_eV": 3.276, "highest_filled_state_shares": {"O": 0.92, "Si": 0.0, "Hf": 0.07, "Na": 0.01, "Tb": 0.0}, "lowest_empty_state_shares": {"O": 0.71, "Si": 0.2, "Hf": 0.01, "Na": 0.06, "Tb": 0.02}, "threshold_shift_V": -2.407, "largest_force_left_eV_per_angstrom": 0.102, "dopants": {"Na": {"effective_coordination_number": 4.34, "oxygen_bond_angstrom": 2.407, "share_of_its_oxygens_on_Si": 0.74, "share_of_its_oxygens_on_Hf": 0.41}, "Tb": {"effective_coordination_number": 5.05, "oxygen_bond_angstrom": 2.279, "share_of_its_oxygens_on_Si": 0.89, "share_of_its_oxygens_on_Hf": 0.11}}, "Si_O_Si_bridges": 41, "oxygens_on_one_Si": 14, "O_O_bonds": 0}, "structure_from_the_learned_potentials": {"cell_angstrom": [10.5, 10.5, 29.0], "elements": "O O Si O Si Si Si O O O O Si O O O O O O O Si O Si O Si O Si Si O O Si O Si O O O O O Si O O Si O Si Si O O Si O O O O Si Si O O O Si O Si O O O O O O O O Si O Si Si O O O O O Hf O O Hf Hf Hf O O Hf O O O O O Hf O O Hf Hf Hf Hf O O O O O Hf O Hf O O O Hf O O O O O O O Hf Hf Hf Hf Hf O Hf Hf O O O O O O Hf O O Hf O O O Hf O O Hf O O O Na Na O O Tb O Na O Na O Tb O Na Na", "tags": "10101110010010010110101010010010010000111011101000000100111001110110001011212111111121122221121212111121122121122222111111212111111121111221111111111111111111", "positions_angstrom": [[3.756, 1.541, 10.068], [4.858, 1.587, 7.683], [4.904, 6.818, 9.595], [4.294, 5.002, 6.761], [9.567, 2.41, 13.456], [2.991, 0.756, 11.292], [9.329, 5.972, 16.322], [9.667, 4.363, 6.165], [8.791, 8.791, 8.309], [0.359, 3.406, 13.141], [9.619, 6.216, 7.829], [8.195, 3.984, 6.786], [4.262, 5.614, 10.459], [8.882, 0.385, 5.214], [7.023, 5.058, 6.43], [8.728, 4.984, 10.656], [2.601, 3.229, 5.95], [6.191, 6.889, 14.273], [10.0, 2.729, 10.173], [2.325, 1.642, 6.05], [1.632, 5.433, 14.242], [7.65, 1.052, 6.06], [0.422, 6.065, 16.652], [9.894, 7.629, 8.565], [4.898, 8.836, 13.056], [5.708, 5.776, 7.018], [1.197, 8.036, 6.289], [0.398, 5.78, 11.929], [0.794, 8.129, 7.887], [0.125, 5.529, 6.735], [5.504, 7.974, 10.56], [8.999, 10.402, 8.314], [2.305, 1.253, 7.653], [5.374, 4.213, 12.394], [0.942, 1.291, 5.308], [7.701, 0.554, 7.612], [5.988, 5.991, 8.606], [3.509, 1.893, 8.56], [3.469, 9.691, 11.057], [6.122, 10.413, 11.395], [4.066, 5.092, 12.027], [0.524, 9.231, 5.437], [5.004, 9.28, 11.487], [4.756, 7.442, 13.904], [8.161, 3.21, 13.349], [8.339, 3.732, 8.383], [1.235, 4.741, 12.846], [3.242, 3.494, 8.57], [4.696, 9.592, 7.126], [5.389, 7.23, 6.356], [7.774, 2.646, 6.007], [4.857, 0.524, 6.425], [4.173, 8.086, 7.034], [7.278, 2.765, 10.608], [3.883, 7.493, 8.528], [3.593, 0.827, 5.441], [8.549, 3.497, 9.992], [4.83, 9.952, 16.382], [9.514, 6.273, 11.272], [1.544, 5.079, 7.395], [6.196, 0.616, 5.526], [1.372, 0.895, 10.97], [3.716, 7.776, 15.12], [9.921, 7.398, 10.153], [0.556, 6.672, 5.668], [9.404, 0.226, 9.873], [2.629, 4.338, 12.086], [10.387, 0.167, 5.794], [2.803, 8.039, 6.173], [2.924, 4.26, 7.165], [10.288, 1.269, 10.826], [10.269, 0.291, 7.404], [5.003, 2.671, 20.493], [8.467, 1.059, 20.917], [6.1, 4.454, 21.962], [2.026, 2.565, 17.527], [1.825, 6.2, 22.939], [5.093, 6.216, 20.56], [8.953, 5.768, 14.773], [8.951, 4.325, 19.043], [1.963, 6.14, 18.973], [4.175, 8.188, 17.292], [6.004, 4.516, 16.702], [8.413, 7.945, 20.95], [9.51, 0.951, 22.717], [8.522, 4.372, 21.038], [7.795, 1.288, 17.349], [6.098, 0.953, 21.969], [8.296, 2.701, 23.064], [3.154, 7.952, 22.9], [6.988, 6.206, 21.344], [6.005, 7.882, 17.927], [6.293, 1.418, 14.476], [1.825, 9.697, 22.942], [4.147, 7.947, 21.106], [6.988, 2.702, 21.344], [1.321, 2.54, 19.329], [8.294, 6.195, 23.059], [2.829, 6.593, 17.128], [7.148, 3.239, 19.266], [0.518, 0.667, 19.738], [0.724, 7.693, 19.224], [9.512, 4.452, 22.704], [0.586, 8.574, 14.988], [6.667, 0.361, 16.029], [3.15, 0.949, 22.89], [0.073, 2.693, 22.001], [3.956, 6.428, 12.915], [6.988, 9.703, 21.347], [3.367, 7.925, 19.207], [2.593, 6.156, 21.023], [8.294, 9.697, 23.07], [0.072, 6.199, 22.003], [0.072, 9.697, 22.012], [6.098, 7.953, 21.971], [0.785, 4.446, 23.777], [4.114, 4.48, 21.073], [4.069, 0.922, 21.027], [3.182, 0.931, 17.113], [5.36, 3.588, 18.139], [10.4, 10.348, 15.682], [8.436, 6.952, 12.244], [9.51, 7.952, 22.713], [7.818, 7.834, 18.581], [3.152, 4.453, 22.889], [9.833, 1.747, 14.888], [3.051, 0.862, 19.188], [2.552, 9.62, 21.071], [4.924, 1.932, 17.146], [3.638, 4.547, 19.04], [1.702, 6.999, 15.46], [5.057, 9.71, 20.517], [0.785, 0.952, 23.786], [9.012, 0.717, 18.846], [2.506, 9.463, 17.426], [0.624, 4.611, 19.328], [9.814, 2.564, 18.732], [1.824, 2.698, 22.937], [0.784, 7.946, 23.784], [8.333, 9.947, 15.38], [1.56, 9.483, 19.205], [10.222, 10.075, 17.639], [7.665, 6.035, 19.376], [2.524, 2.757, 21.041], [7.758, 3.18, 15.882], [3.501, 10.285, 14.274], [8.842, 4.67, 17.116], [8.7, 7.361, 16.896], [7.38, 5.315, 13.373], [3.701, 1.321, 12.592], [1.122, 3.142, 15.587], [7.634, 9.731, 19.316], [8.013, 9.052, 11.097], [1.822, 0.716, 15.582], [6.043, 1.93, 12.437], [9.615, 1.21, 12.3], [5.552, 3.765, 9.582], [8.348, 7.975, 14.51]]}, "structure_after_r2SCAN": {"cell_angstrom": [10.5, 10.5, 29.0], "elements": "O O Si O Si Si Si O O O O Si O O O O O O O Si O Si O Si O Si Si O O Si O Si O O O O O Si O O Si O Si Si O O Si O O O O Si Si O O O Si O Si O O O O O O O O Si O Si Si O O O O O Hf O O Hf Hf Hf O O Hf O O O O O Hf O O Hf Hf Hf Hf O O O O O Hf O Hf O O O Hf O O O O O O O Hf Hf Hf Hf Hf O Hf Hf O O O O O O Hf O O Hf O O O Hf O O Hf O O O Na Na O O Tb O Na O Na O Tb O Na Na", "tags": "10101110010010010110101010010010010000111011101000000100111001110110001011212111111121122221121212111121122121122222111111212111111121111221111111111111111111", "positions_angstrom": [[3.746, 1.51, 10.062], [4.858, 1.587, 7.683], [4.854, 6.748, 9.598], [4.294, 5.002, 6.761], [9.459, 2.23, 13.468], [2.97, 0.685, 11.266], [9.097, 5.558, 16.315], [9.667, 4.363, 6.165], [8.791, 8.791, 8.309], [0.219, 3.258, 13.122], [9.619, 6.216, 7.829], [8.195, 3.984, 6.786], [4.152, 5.508, 10.358], [8.882, 0.385, 5.214], [7.023, 5.058, 6.43], [8.589, 4.963, 10.705], [2.601, 3.229, 5.95], [6.029, 6.61, 14.095], [9.972, 2.732, 10.219], [2.325, 1.642, 6.05], [1.575, 5.281, 14.144], [7.65, 1.052, 6.06], [0.213, 5.564, 16.438], [9.894, 7.629, 8.565], [4.674, 8.653, 13.101], [5.708, 5.776, 7.018], [1.197, 8.036, 6.289], [0.354, 5.597, 11.836], [0.794, 8.129, 7.887], [0.125, 5.529, 6.735], [5.424, 7.834, 10.641], [8.999, 10.402, 8.314], [2.305, 1.253, 7.653], [5.251, 4.071, 12.239], [0.942, 1.291, 5.308], [7.701, 0.554, 7.612], [5.988, 5.991, 8.606], [3.509, 1.893, 8.56], [3.459, 9.633, 11.006], [6.093, 10.244, 11.564], [3.922, 4.937, 11.916], [0.524, 9.231, 5.437], [4.939, 9.14, 11.561], [4.572, 7.194, 13.864], [8.028, 2.973, 13.286], [8.339, 3.732, 8.383], [1.149, 4.553, 12.792], [3.242, 3.494, 8.57], [4.696, 9.592, 7.126], [5.389, 7.23, 6.356], [7.774, 2.646, 6.007], [4.857, 0.524, 6.425], [4.173, 8.086, 7.034], [7.25, 2.685, 10.568], [3.883, 7.493, 8.528], [3.593, 0.827, 5.441], [8.505, 3.466, 10.0], [4.671, 9.614, 16.382], [9.5, 6.236, 11.263], [1.544, 5.079, 7.395], [6.196, 0.616, 5.526], [1.357, 0.861, 10.925], [3.587, 7.404, 15.144], [9.945, 7.337, 10.14], [0.556, 6.672, 5.668], [9.408, 0.229, 9.852], [2.513, 4.129, 11.974], [10.387, 0.167, 5.794], [2.803, 8.039, 6.173], [2.924, 4.26, 7.165], [10.277, 1.251, 10.819], [10.269, 0.291, 7.404], [4.837, 2.311, 20.574], [8.307, 0.695, 20.998], [5.939, 4.085, 22.047], [1.846, 2.211, 17.626], [1.664, 5.832, 23.024], [4.934, 5.842, 20.647], [8.596, 5.403, 14.794], [8.75, 3.966, 19.102], [1.845, 5.774, 19.086], [4.016, 7.845, 17.328], [5.736, 4.279, 16.963], [8.243, 7.57, 21.034], [9.349, 0.583, 22.802], [8.368, 4.011, 21.109], [7.617, 0.954, 17.413], [5.937, 0.585, 22.054], [8.135, 2.333, 23.149], [2.994, 7.583, 22.986], [6.827, 5.837, 21.429], [5.862, 7.571, 17.954], [6.129, 1.297, 14.558], [1.664, 9.329, 23.028], [3.997, 7.584, 21.197], [6.827, 2.334, 21.43], [1.144, 2.187, 19.428], [8.133, 5.827, 23.144], [2.584, 6.295, 17.195], [6.975, 2.866, 19.353], [0.368, 0.277, 19.768], [0.593, 7.342, 19.259], [9.351, 4.083, 22.789], [0.39, 8.286, 15.056], [6.462, 0.129, 16.067], [2.99, 0.581, 22.975], [-0.088, 2.325, 22.086], [3.772, 6.266, 12.794], [6.827, 9.335, 21.432], [3.249, 7.57, 19.275], [2.441, 5.801, 21.116], [8.132, 9.329, 23.155], [-0.088, 5.83, 22.088], [-0.089, 9.329, 22.097], [5.936, 7.585, 22.056], [0.624, 4.078, 23.862], [3.956, 4.114, 21.19], [3.907, 0.551, 21.116], [3.0, 0.596, 17.17], [5.137, 3.194, 18.285], [10.207, 10.08, 15.7], [8.504, 6.934, 12.296], [9.349, 7.583, 22.798], [7.659, 7.472, 18.644], [2.992, 4.085, 22.974], [9.711, 1.532, 14.876], [2.928, 0.5, 19.254], [2.411, 9.255, 21.159], [4.765, 1.584, 17.164], [3.425, 4.17, 19.162], [1.516, 6.713, 15.507], [4.907, 9.346, 20.606], [0.624, 0.583, 23.871], [8.834, 0.362, 18.901], [2.368, 9.124, 17.49], [0.452, 4.282, 19.361], [9.642, 2.21, 18.865], [1.663, 2.33, 23.022], [0.623, 7.577, 23.869], [8.116, 9.728, 15.314], [1.459, 9.116, 19.298], [9.99, 9.762, 17.618], [7.502, 5.684, 19.446], [2.36, 2.381, 21.129], [7.312, 3.044, 15.855], [3.307, 10.13, 14.271], [8.672, 4.252, 17.144], [8.554, 6.951, 16.961], [7.326, 5.154, 13.104], [3.642, 1.203, 12.6], [0.733, 3.064, 15.898], [7.497, 9.359, 19.399], [8.245, 9.323, 11.762], [1.637, 0.385, 15.643], [5.957, 1.8, 12.511], [9.576, 1.05, 12.272], [5.522, 3.712, 9.662], [8.045, 7.649, 14.743]]}, "notes_on_the_results": {"known_limit": "Where our DFT code holds a lanthanide's 4f shell in the core, it uses pslibrary's PAW files with an added f projector. That projector was set by agreement with VASP, so a repeat in VASP isn't wholly independent. "}, "run_times": ["melt and quench of 2 cells with the learned potential PET-MAD, 64 runs (158 atoms): 2,491 to 6,196 s each on 4 vCPUs (AMD EPYC, Intel Xeon).", "r²SCAN relaxation in our DFT code, 127 runs (158 atoms): 100 to 1,220 s each on 16 vCPUs (AMD EPYC, Intel Xeon).", "HSE06 single point in our DFT code, 4 runs (158 atoms): 748 to 918 s each on 16 vCPUs (Intel Xeon)."]}